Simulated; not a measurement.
{"formula": "BiVO4", "space_group": "I4_1/amd", "property": "the elastic constants, and the bulk, shear and Young's moduli", "method": {"name": "small strains, starting from the crystal as relaxed in SCAN", "program": "VASP 6.6.1", "run_in": "SCAN", "as_run": ["VASP strained the relaxed crystal, in SCAN."], "by_quantity": ["bulk modulus: SCAN, Hill's mean"], "in_general": "The cell is strained slightly along each independent direction, its atoms are relaxed, and the elastic constants are read from the stresses, in the ground state's own method and magnetic order. The moduli are Hill's means for a dense polycrystal at 0 K. They say how a perfect crystal gives at first, and nothing of when it yields or breaks. Our DFT code, VASP or ABINIT gives the forces and stresses, and our own scripts fit the constants to them. Outside our DFT code they also relax the atoms, and they correct VASP's stress for its cutoff."}, "notes": ["VASP strained the relaxed crystal, in SCAN."], "caution": "Some of these results are doubtful; see the notes after them.", "structure": {"origin_choice": 2, "cell": {"a": 7.297, "c": 6.434}, "sites": [["Bi", "4a", 0, 0.75, 0.125], ["V", "4b", 0, 0.25, 0.375], ["O", "16h", 0, 0.0689, 0.2061]], "relaxed_in": "SCAN", "starting_structure": "a measured one from the Crystallography Open Database"}, "values": {"bulk_modulus_in_GPa": 125, "shear_modulus_in_GPa": 36, "Young's_modulus_in_GPa": 99}, "notes_on_the_results": {"notes": ["Elastic constants in GPa (atoms relaxed under strains of about 1%, x along a and y in the plane of a and b): C₁₁ = 203, C₁₂ = 49.5, C₁₃ = 91.8, C₃₃ = 287, C₄₄ = 36.9, C₆₆ = 8.7.", "A polycrystal, by Hill's mean: bulk modulus 125 GPa, shear modulus 36.4 GPa, Young's modulus 99.4 GPa, Poisson's ratio 0.37. The crystal is so anisotropic that the mean is only a rough guide, since Reuss's and Voigt's bounds put the shear modulus between 25.5 and 47.2 GPa."]}, "run_times": {"this_calculation": ["The learned potential PET-OMat, finite-difference Hessian to precondition DFT's relaxation, 4 runs (12 atoms): 14 s each on 4 vCPUs (AMD EPYC), summing to 56 s.", "VASP, SCAN relaxation in a fixed cell for the elastic constants, 4 runs (12 atoms, 5×5×5 k-mesh): from 6.0 min (3 steps) to 27 min (13 steps) on 16 vCPUs, summing to 58 min.", "Together these used 15 vCPU-hours."]}}